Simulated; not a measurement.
{"formula": "Si2ON2", "space_group": "Cmc2_1", "property": "the elastic constants, and the bulk, shear and Young's moduli", "method": {"name": "small strains, starting from the crystal as relaxed in r²SCAN", "program": "VASP 6.6.1", "run_in": "r²SCAN", "as_run": ["VASP strained the relaxed crystal, in r²SCAN."], "in_general": "The cell is strained slightly along each independent direction, its atoms are relaxed, and the elastic constants are read from the stresses, in the ground state's own method and magnetic order. The moduli are Hill's means for a dense polycrystal at 0 K. They say how a perfect crystal gives at first, and nothing of when it yields or breaks. Our DFT code, VASP or ABINIT gives the forces and stresses, and our own scripts fit the constants to them. Outside our DFT code they also relax the atoms, and they correct VASP's stress for its cutoff."}, "notes": ["VASP strained the relaxed crystal, in r²SCAN."], "structure": {"cell": {"a": 8.882, "b": 5.499, "c": 4.854}, "sites": [["Si", "8b", 0.1768, 0.1507, 0], ["O", "4a", 0, 0.2115, 0.0519], ["N", "8b", 0.2182, 0.1242, 0.6551]], "relaxed_in": "r²SCAN", "starting_structure": "a measured one from the Crystallography Open Database"}, "values": {"bulk_modulus_in_GPa": 135, "shear_modulus_in_GPa": 103, "Young's_modulus_in_GPa": 246}, "notes_on_the_results": {"notes": ["Elastic constants in GPa (atoms relaxed under strains of about 1%, x along a and y in the plane of a and b): C₁₁ = 324, C₁₂ = 77.6, C₁₃ = 50.4, C₂₂ = 248, C₂₃ = 30.5, C₃₃ = 341, C₄₄ = 146, C₅₅ = 64.3, C₆₆ = 80.0.", "A polycrystal, by Hill's mean: bulk modulus 135 GPa, shear modulus 103 GPa, Young's modulus 246 GPa, Poisson's ratio 0.20."]}, "run_times": {"this_calculation": ["The learned potential PET-OMat, finite-difference Hessian to precondition DFT's relaxation, 7 runs (10 atoms): 11 to 16 s each on 4 vCPUs (AMD EPYC), summing to 1.7 min.", "VASP, r²SCAN relaxation in a fixed cell for the elastic constants, 6 runs (10 atoms, 160 k-points): from 90 s (3 steps) to 5.5 min (4 steps) on 16 vCPUs, summing to 16 min.", "VASP, r²SCAN relaxation in a fixed cell for the elastic constants (10 atoms, 160 k-points, 2 steps): 1.9 min on 4 vCPUs (AMD EPYC).", "Together these used 4.4 vCPU-hours."]}}